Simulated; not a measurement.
{"formula": "VW5Ir6", "space_group": "Immm", "property": "Mössbauer parameters", "of": {"nucleus": "193Ir"}, "method": {"name": "r²SCAN", "program": "dft", "known_error": "These runs use's own PAW data, which differ from the ground state's."}, "notes": ["Spin–orbit coupling is left out, which can move the gradients at and beside W and Ir. In our tests it moved some heavy elements' by next to nothing, and Bi's in Bi₂Se₃ by over half.", "Where the asymmetry is near 1, the signs and Vzz's axis say little."], "caution": "Some of these results are doubtful; see the notes after them.", "structure": {"cell": {"a": 3.896, "b": 7.748, "c": 11.683}, "sites": [["V", "2a", 0, 0, 0], ["W", "2d", 0.5, 0, 0.5], ["W", "4i", 0, 0, 0.332], ["W", "4j", 0.5, 0, 0.165], ["Ir", "4h", 0, 0.2521, 0.5], ["Ir", "8l", 0, 0.2492, 0.1663]], "relaxed_in": "r²SCAN", "starting_structure": "a calculated one from the Alexandria database"}, "values": {"sites": {"Ir1": {"isomer_shift_mm_per_s": 0.88, "quadrupole_splitting_mm_per_s": -0.36, "Vzz_1e21_V_per_m2": -2.02, "asymmetry": 0.97, "Vzz_axis": "along b"}, "Ir2": {"isomer_shift_mm_per_s": 0.86, "quadrupole_splitting_mm_per_s": -0.58, "Vzz_1e21_V_per_m2": -3.6, "asymmetry": 0.47, "Vzz_axis": "at 26° to its shortest bond (to W)"}}, "mean_isomer_shift_mm_per_s": 0.87}, "ground_state": {"method": "r²SCAN", "program": "dft", "energy_above_hull_meV_per_atom": 14, "magnetic_order": "none"}, "notes_on_the_results": {"notes": ["The parameters are for atoms at rest. Velocities are for the γ ray of 73 keV. The splitting has the sign of eQVzz, for the ground level's tabulated quadrupole moment Q of +751 mb (Stone, IAEA, INDC(NDS)-0833, 2021). A site's number counts its element's sites in the structure's order.", "At Ir1, a coarser mesh of k-points changes the quadrupole splitting by 0.06 mm/s.", "At Ir2, a coarser mesh of k-points changes the quadrupole splitting by 0.07 mm/s.", "By Löwdin's projections in the DFT code, Ir1's d orbitals hold 7.88 electrons, and dxy + dx²−y² − (dxz + dyz)/2 − dz² is +0.02, with z along the axis of Vzz; Ir2's d orbitals hold 7.88 electrons, and dxy + dx²−y² − (dxz + dyz)/2 − dz² is +0.03, with z along the axis of Vzz. These counts move charge from anions to cations, so they compare only between sites with like neighbours, and to about 0.03 electron. A positive imbalance makes Vzz more positive, but uneven p orbitals, which aren't counted, often outweigh it.", "The isomer shift is against Ir metal, from the density at the nucleus by a straight line that is fitted to the measured shifts of 7 sites. So few sites make the known error itself unsure, and five of them are complex ions, which we calculated in salts of our own choice."]}, "run_times": {"this_property": ["r²SCAN single point with electric field gradients (12 atoms, 1,080 k-points): 2.4 min on 4 vCPUs (Intel Xeon).", "r²SCAN single point with electric field gradients on a coarser k-mesh as a check (12 atoms, 540 k-points): 83 s on 4 vCPUs (Intel Xeon).", "r²SCAN single point (12 atoms, 540 k-points): 30 s on 16 vCPUs (Intel Xeon).", "Together these used 23 vCPU-minutes."]}}